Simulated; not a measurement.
{"formula": "Ca4CrN4", "space_group": "Pnma", "property": "relaxed structure and formation energy", "method": {"name": "r²SCAN", "program": "dft", "known_error": "On compounds other than oxides and halides in our tests, it missed measured formation enthalpies by 0.06 eV per atom and volumes by 1.6% on average. Its competing phases and elements may have used any of our builds. Put on one zero, their energies agreed within 0.13 meV per atom in nine of ten, but about one magnetic run in fifty ended in another state."}, "notes": ["A learned potential took the relaxation's first steps, and DFT finished it. No distortion of lower symmetry was looked for, except any that an order of spins or orbitals brings, so the crystal may be unstable against one.", "The hull is built from a list of measured and predicted phases of these elements, in the same method. Most of those were relaxed by a learned potential and then loosely by DFT, which in a few left the potential's cell as it was.", "In our tests the cohesive energies of 22 transition metals missed by 0.4 eV per atom on average, and a compound carries its elements' errors in proportion.", "A label such as Ca1 counts that element's sites, in the structure's order.", "The formation energy is relative to fcc Ca, antiferromagnetic bcc Cr and N₂ molecules.", "The relaxed crystal is itself among the listed phases, one from the Materials Project.", "The gap in r²SCAN is typically 20 to 30% too narrow, by our tests."], "values": {"formation_energy_eV_per_atom": -1.048, "energy_above_hull_meV_per_atom": 48, "cohesive_energy_eV_per_atom": 4.49, "band_gap_eV": 1.43, "gap_is_direct": true, "least_direct_gap_eV": 1.43, "density_g_per_cm3": 3.0, "volume_Å3_per_atom": 16.48, "magnetic_order": "none", "dimensions_of_bonding": 3, "is_polar": false, "nearest_neighbours_Å": {"Cr–N": 1.68, "Ca–N": 2.27}, "neighbours": {"Ca1": "5 N at 2.38 to 2.52 Å [distorted CaN₅ square pyramid]", "Ca2": "5 N (4 at 2.31 to 2.52 and 1 at 3.21 Å) and 2 Cr at 3.21 Å", "Ca3": "4 N (1 at 2.27, 2 at 2.52 and 1 at 2.54 Å) [CaN₄, with angles of 92, 99, 129 and 152°]", "Ca4": "6 N (4 at 2.44 to 2.54 and 2 at 2.88 to 2.96 Å)", "Cr": "3 N (1 at 1.68, 1 at 1.71 and 1 at 1.74 Å) [CrN₃ trigonal plane]", "N1": "5 Ca at 2.27 to 2.46 Å", "N2": "1 Cr at 1.71 Å and 5 Ca (3 at 2.52, 1 at 2.88 and 1 at 2.96 Å)", "N3": "1 Cr at 1.74 Å and 5 Ca (2 at 2.48, 1 at 2.52 and 2 at 2.54 Å)", "N4": "1 Cr at 1.68 Å and 5 Ca (4 at 2.44 to 2.51 and 1 at 3.21 Å)"}, "shortest_distances_of_other_pairs_Å": {"Ca–Cr": 2.96, "Ca–Ca": 3.24}, "lowest_mixture_of_other_formulas": [{"formula": "Ca3CrN4", "space_group": "Pbca", "share_of_atoms": 0.444, "formation_energy_eV_per_atom": -1.176, "structure_is_by_analogy": true}, {"formula": "Ca3CrN3", "space_group": "Cmcm", "share_of_atoms": 0.389, "formation_energy_eV_per_atom": -1.089, "structure_is_from": "the Materials Project"}, {"formula": "Ca2N", "space_group": "R-3m", "share_of_atoms": 0.167, "formation_energy_eV_per_atom": -0.897, "structure_is_from": "the Materials Project"}], "energy_above_that_mixture_meV_per_atom": 48}, "structure": {"cell": {"a": 11.094, "b": 4.902, "c": 10.912}, "sites": [["Ca", "4c", 0.0582, 0.25, 0.1122], ["Ca", "4c", 0.2266, 0.25, 0.4758], ["Ca", "4c", 0.3716, 0.25, 0.159], ["Ca", "4c", 0.4076, 0.25, 0.815], ["Cr", "4c", 0.1321, 0.25, 0.8516], ["N", "4c", 0.076, 0.25, 0.33], ["N", "4c", 0.1664, 0.25, 0.6986], ["N", "4c", 0.2375, 0.25, 0.9701], ["N", "4c", 0.4861, 0.25, 0.6059]], "relaxed_in": "r²SCAN", "before_relaxation": {"source": "a calculated one from the Materials Project", "space_group": "Pnma", "cell": {"a": 11.099, "b": 4.916, "c": 10.944}, "sites": [["Ca", "4c", 0.0584, 0.25, 0.1122], ["Ca", "4c", 0.2274, 0.25, 0.4764], ["Ca", "4c", 0.3711, 0.25, 0.1591], ["Ca", "4c", 0.4079, 0.25, 0.8155], ["Cr", "4c", 0.1316, 0.25, 0.8518], ["N", "4c", 0.0764, 0.25, 0.3299], ["N", "4c", 0.1658, 0.25, 0.6988], ["N", "4c", 0.2374, 0.25, 0.9703], ["N", "4c", 0.4851, 0.25, 0.6056]]}}, "notes_on_the_results": {"notes": ["Through its 4 to 6 N, each Ca shares edges with 4 to 7 Ca and 0 to 2 Cr, and corners with 6 to 10 Ca (Ca–N–Ca 82 to 178°) and 0 to 4 Cr. Through its 3 N, Cr shares edges with 3 Ca, and corners with 9 Ca.", "Another structure of this formula, one from the Materials Project in space group P-1, lies 3 meV per atom below the crystal, which counts as a tie, and its volume is about 9% smaller.", "No moments survive from a start with parallel spins.", "The band gap is direct, at Γ."]}, "run_times": {"relaxation_and_ground_state": ["The learned potential PET-OMat, first guess at the structure, which DFT may not use (36 atoms): 13 s on 4 vCPUs (AMD EPYC).", "r²SCAN single point, 2 runs (36 atoms): 52 s (72 k-points) and 53 s (16 k-points, spin-polarised) on 4 vCPUs (Intel Xeon 6975P-C).", "r²SCAN relaxation (36 atoms, 16 k-points, 6 steps): 32 s on 4 vCPUs (Intel Xeon 6975P-C).", "r²SCAN single point with band energies, 2 runs (36 atoms, 16 k-points): 26 s (bands at 11 k-points) and 50 s (bands at 54 k-points) on 4 vCPUs.", "Together these used 15 vCPU-minutes."]}}